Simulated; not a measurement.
{"formula": "WMoCr2", "space_group": "P4/mmm", "property": "magnetic ground state among collinear orders", "method": {"name": "r²SCAN", "program": "dft", "known_error": "On metals of V to Ni other than oxides and halides in our tests, it told rightly whether a magnet has a net moment or is an antiferromagnet in 82 of 96, made strong magnets' net moments 14% too large on average, and gave moments to 13 of 22 that have no magnetic order. Its competing phases and elements may have used any of our builds. Put on one zero, their energies agreed within 0.13 meV per atom in nine of ten, but about one magnetic run in fifty ended in another state."}, "notes": ["The moments are spins alone, and a site's is that within a sphere whose radius is about 0.4 of its atom's shortest bond.", "The values with spin–orbit coupling rest on a further run, with no atom moved and the spins started along c. All the others leave it out.", "Moments that are too large can reverse the polarisation's sign, as they do in iron.", "r²SCAN puts the magnetic metals Cr, Fe and Co too low in energy beside many of their compounds, so one that has been made can seem unstable, most of all where that element is among its competing phases.", "In our tests r²SCAN made most magnetic metals' net moments too large, a few by over half. A weak moment can be several times too large, and even a large one may not be real."], "caution": "Some of these results are doubtful; see the notes after them.", "values": {"magnetic_order": "ferrimagnetic", "kind_of_order_is_decided_in_this_method": false, "net_moment_μB_per_formula_unit": 0.27, "magnetisation_T": 0.058, "site_moments_μB": {"W": -0.21, "Mo": -0.27, "Cr": 0.43}, "spin_polarisation_at_fermi_level_percent": -18, "with_spin_orbit": {"sizes_of_spin_moments_μB": {"W": 0.2, "Mo": 0.26, "Cr": 0.42}, "net_spin_moment_μB_per_formula_unit": 0.27}, "without_it_on_the_same_k_points": {"sizes_of_spin_moments_μB": {"W": 0.2, "Mo": 0.27, "Cr": 0.42}, "net_spin_moment_μB_per_formula_unit": 0.25}, "list_of_orders": [{"order": "the ground state's order (spins opposed in all of the Cr–Mo pairs at 2.60 Å)", "energy_meV_per_magnetic_atom": 0}, {"order": "no moments", "energy_meV_per_magnetic_atom": 3.1}]}, "structure": {"cell": {"a": 3.009, "c": 6.02}, "sites": [["W", "1a", 0, 0, 0], ["Mo", "1b", 0, 0, 0.5], ["Cr", "2h", 0.5, 0.5, 0.2507]], "relaxed_in": "r²SCAN", "starting_structure": "a calculated one from the Alexandria database"}, "ground_state": {"method": "r²SCAN", "program": "dft", "energy_above_hull_meV_per_atom": 167}, "notes_on_the_results": {"notes": ["Another order lies about as low in the rougher runs, and the net moment is small, so the kind of order isn't decided.", "By their coarse meshes of k-points, the list's energies can be several meV off.", "The polarisation is averaged over about 0.1 eV, and is negative since it favours the minority spin.", "Spins are opposed in all of the Cr–Mo pairs at 2.60 Å and in none of the Cr–Cr pairs at 3.01 Å. DFT often gives a metal weak moments that the real one lacks, so this one's may not be real.", "This is the lowest state found from 26 collinear starts. The list's distances and energies, per Mo or Cr atom, are from rougher runs with fewer k-points, on the structure relaxed from parallel spins. Some spins of a parallel start turned over by themselves, so there is no relaxed parallel state to compare with."]}}